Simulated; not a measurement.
{"formula": "Ba2SnVO6", "space_group": "I4/mmm", "property": "magnetic ground state among collinear orders", "method": {"name": "r²SCAN+U (U = 1 eV on V)", "program": "dft", "known_error": "On oxides and halides with a U in our tests, it told rightly whether a magnet has a net moment or is an antiferromagnet in 158 of 184, missed measured ordered moments by 0.3 μB on average, and gave an order to 10 of 11 that really have none. Its competing phases and elements may have used any of our builds. Put on one zero, their energies agreed within 0.13 meV per atom in nine of ten, but about one magnetic run in fifty ended in another state."}, "notes": ["The moments are spins alone, and a site's is that within a sphere whose radius is about 0.4 of its atom's shortest bond.", "A label such as O1 counts that element's sites, in the structure's order.", "The values with spin–orbit coupling rest on a further run, with no atom moved and the spins started along c. All the others leave it out.", "A U can give moments to a compound with one d electron that really has none, as it does the metal SrVO₃, and VO₂, whose ions really pair."], "caution": "Some of these results are doubtful; see the notes after them.", "values": {"magnetic_order": "antiferromagnetic", "kind_of_order_is_decided_in_this_method": true, "net_moment_μB_per_formula_unit": 0.0, "site_moments_μB": {"V": [0.8, -0.8], "O1": [0.04, -0.04]}, "with_spin_orbit": {"sizes_of_spin_moments_μB": {"V": 0.8}}, "without_it_on_the_same_k_points": {"sizes_of_spin_moments_μB": {"V": 0.8}}, "list_of_orders": [{"order": "the ground state's order (spins opposed in half of the V–V pairs at 5.70 Å and all at 5.77 Å)", "energy_meV_per_magnetic_atom": -2.8}, {"order": "spins opposed in half of the V–V pairs at 5.70 Å and half at 5.77 Å", "energy_meV_per_magnetic_atom": -1.5}, {"order": "parallel spins", "energy_meV_per_magnetic_atom": 0}, {"order": "spins opposed in all of the V–V pairs at 5.70 Å and none at 5.77 Å", "energy_meV_per_magnetic_atom": 0.0}]}, "structure": {"cell": {"a": 5.768, "c": 7.969}, "sites": [["Ba", "4d", 0, 0.5, 0.25], ["Sn", "2a", 0, 0, 0], ["V", "2b", 0, 0, 0.5], ["O", "4e", 0, 0, 0.2656], ["O", "8h", 0.2523, 0.2523, 0]], "relaxed_in": "r²SCAN+U (U = 1 eV on V)", "starting_structure": "a calculated one from the Alexandria database"}, "ground_state": {"method": "r²SCAN+U", "program": "dft", "energy_above_hull_meV_per_atom": 86}, "notes_on_the_results": {"notes": ["By their coarse meshes of k-points, the list's energies can be several meV off.", "Spins are opposed in half of the V–V pairs at 5.70 Å and in all at 5.77 Å. The spins form alternating (110) layers, 4.1 Å apart.", "This is the lowest state found from five collinear starts. The list's distances and energies, per V, are from rougher runs with fewer k-points, on the structure relaxed from parallel spins. With the full k-points, and relaxed only where that promised a gain, this state lies 2.8 meV per V below parallel spins. Relaxing this order promised next to no gain, so its structure is the one to which the parallel start relaxed. The list leaves out the state without moments, which lies at +758.", "The electrons with a U may settle in several states, and this is the lowest that a search found in this cell."]}}